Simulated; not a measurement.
{"formula": "Zr4SnGeC2", "space_group": "P-6m2", "property": "band gap", "method": {"name": "HSE06, without phonons or spin–orbit coupling", "program": "dft", "known_error": "In our tests HSE06 closed several narrow gaps, of up to 0.3 eV, and an optical one of 0.75 eV. A zero can also be false where the real crystal has a lower symmetry."}, "structure": {"cell": {"a": 3.362, "c": 14.15}, "sites": [["Zr", "2g", 0, 0, 0.3492], ["Zr", "2h", "1/3", "2/3", 0.1711], ["Sn", "1a", 0, 0, 0], ["Ge", "1d", "1/3", "2/3", 0.5], ["C", "2i", "2/3", "1/3", 0.2599]], "relaxed_in": "r²SCAN", "starting_structure": "a calculated one from the Open Quantum Materials Database"}, "values": {"band_gap_eV": 0.0, "band_gap_with_spin_orbit_eV": null}, "ground_state": {"method": "r²SCAN", "program": "dft", "energy_above_hull_meV_per_atom": 41, "band_gap_eV": 0.0, "band_gap_with_spin_orbit_eV": 0.0, "magnetic_order": "none"}, "notes_on_the_results": {"notes": ["HSE06 with spin–orbit coupling wasn't run, since so plain a metal would have no gap with it either."]}, "run_times": {"this_property": ["HSE06 single point with band energies (8 atoms, 128 k-points, bands at 8 k-points): 35 s on 16 vCPUs (AMD EPYC)."]}}